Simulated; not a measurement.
{"formula": "K2VO2F3", "space_group": "Pnma", "property": "surface energy and band edges", "of": {"face": "(0 0 1)", "termination": "K, with F at 0.24 Å beneath it as cut"}, "method": {"name": "r²SCAN on a slab, with HSE06 for the band edges that are marked so", "program": "dft", "known_error": "In our tests on ten faces, ionisation energies were on average 0.4 eV off in HSE06 and 0.8 in r²SCAN, and up to 1.1 and 1.7 too low (MgO), and seven faces' affinities 0.3 and 0.4 eV off on average, and up to 0.9 and 1.2; the surface energy is untested."}, "notes": ["The cut breaks 9.7 K–F (2.66 to 2.72 Å) and 9.7 K–O (2.89 Å) bonds per nm², for the two new faces together.", "The slab is bare and stoichiometric. A learned potential (PET-OMat) chose its cut and starting positions, from which r²SCAN relaxed it, with its middle held. A reconstruction may have been missed.", "The remaining notes are on the crystal's structure and ground state.", "In a chromate or an alkali metal's vanadate, the gap in r²SCAN can be too wide, as four were by 15 to 23% in our tests."], "values": {"surface_energy_J_per_m2": 0.22, "ionisation_energy_eV": 5.5, "electron_affinity_eV": 2.09, "ionisation_energy_hse06_eV": 6.33, "electron_affinity_hse06_eV": 1.53, "gap_at_face_eV": 3.41, "tensile_surface_stress_averaged_over_directions_N_per_m": 0.0, "outer_atoms_move_out_from_slab_middle_A": {"K": -0.2}}, "structure": {"cell": {"a": 7.301, "b": 5.643, "c": 11.335}, "sites": [["K", "4c", 0.0273, 0.25, 0.2147], ["K", "4c", 0.3128, 0.25, 0.9113], ["V", "4c", 0.2973, 0.25, 0.5713], ["O", "8d", 0.1758, 0.0226, 0.6137], ["F", "4a", 0, 0, 0], ["F", "4c", 0.2273, 0.25, 0.4105], ["F", "4c", 0.4677, 0.25, 0.6934]], "relaxed_in": "r²SCAN", "starting_structure": "a calculated one from the Materials Project", "slab": {"atoms": 64, "thickness_A": 22.7, "surface_cell": {"a": 5.64, "b": 7.3, "gamma": 90.0}}}, "ground_state": {"method": "r²SCAN", "program": "dft", "energy_above_hull_meV_per_atom": 0, "magnetic_order": "none"}, "run_times": {"this_property": ["The learned potential PET-OMat, first guess at the structure, which DFT may not use (32 atoms): 15 s on 4 vCPUs (AMD EPYC).", "The learned potential PET-OMat, screening and relaxations of candidate slabs, 3 runs (at most 128 atoms): from 7.0 min (1 face) to 23 min (13 faces) on 16 vCPUs (AMD EPYC), summing to 39 min.", "r²SCAN relaxation in a fixed cell, 8 runs (cell with vacuum): from 17 s (32 atoms, 9 k-points, 5 steps) to 1.9 min (96 atoms, 6 k-points, 6 steps) on 16 vCPUs (Intel Xeon), summing to 8.3 min.", "r²SCAN single point, 5 runs (32 atoms): from 28 s (36 k-points) to 51 s (12 k-points, cell with vacuum) on 4 vCPUs (Intel Xeon), summing to 3.0 min.", "r²SCAN single point, 10 runs (cell with vacuum): from 9 s (64 atoms, 3 k-points) to 86 s (96 atoms, 8 k-points) on 16 vCPUs, summing to 7.8 min.", "r²SCAN single point with band energies, 4 runs (cell with vacuum): from 41 s (64 atoms, 12 k-points, bands at 22 k-points) to 2.6 min (96 atoms, 8 k-points, bands at 18 k-points) on 16 vCPUs, summing to 7.1 min.", "r²SCAN single point with band energies (32 atoms, 18 k-points, bands at 1 k-point): 20 s on 4 vCPUs (Intel Xeon).", "HSE06 single point with band energies (32 atoms, 18 k-points, bands at 2 k-points): 56 s on 16 vCPUs (Intel Xeon).", "HSE06 single point, 4 runs (cell with vacuum): from 79 s (64 atoms, 3 k-points) to 6.8 min (64 atoms, 6 k-points) on 16 vCPUs (Intel Xeon), summing to 16 min.", "Together these used 21 vCPU-hours.", "These runs were for 4 cuts of its faces together."]}}